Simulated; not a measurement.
{"formula": "Na3Cr3VSe8", "space_group": "R-3m", "property": "plasma frequency and Fermi velocity", "method": {"name": "r²SCAN", "program": "The DFT code and BoltzTraP2 26.3.1", "known_error": "In our tests on 28 metals, its plasma frequencies missed the measured ones by 13% in the median and were mostly too high, most of all in the magnets Fe and FeSn, at 1.7 and 2.6 times the measured."}, "notes": ["BoltzTraP2 interpolated the bands from 515 irreducible k-points. The sums over the Fermi surface are at 300 K, without spin–orbit coupling. The plasma frequency is Drude's, unscreened. All electrons are taken to have one mean free path λ, which isn't calculated. Correlations that make electrons heavier are left out.", "These are the figures of the magnetic order that is given, and can change much with that order.", "The remaining notes are on the crystal's structure and ground state.", "Without a U, r²SCAN can turn an insulating sulfide or selenide with moments into a metal, as r²SCAN did GaV₄S₈ in our tests, though most such metals had no gap in HSE06 either.", "r²SCAN can give a metal moments that are too large, or that the real one lacks, and can choose the wrong order."], "caution": "Some of these results are doubtful; see the notes after them.", "structure": {"cell": {"a": 7.374, "c": 20.8}, "sites": [["Na", "9d", 0.5, 0, 0.5], ["Cr", "9e", 0.5, 0, 0], ["V", "3a", 0, 0, 0], ["Se", "6c", 0, 0, 0.2659], ["Se", "18h", 0.1668, 0.8332, 0.5992]], "relaxed_in": "r²SCAN", "starting_structure": "a calculated one from the Alexandria database"}, "values": {"plasma_frequency_eV": 0.67, "rms_fermi_velocity_1e5_m_per_s": 1.26, "resistivity_times_mean_free_path_1e-16_ohm_m2": 166, "lowest_plasma_frequency_eV": 0.15, "highest_plasma_frequency_eV": 0.81, "resistivity_times_mean_free_path_along_best_axis_1e-16_ohm_m2": 115, "resistivity_times_mean_free_path_along_worst_axis_1e-16_ohm_m2": null, "spin_polarisation_of_current_percent": 99}, "ground_state": {"method": "r²SCAN", "program": "dft", "energy_above_hull_meV_per_atom": 25, "magnetic_order": "ferromagnetic", "kind_of_order_is_decided_in_this_method": false}, "notes_on_the_results": {"notes": ["The plasma frequency is 0.81 eV in the ab plane and 0.15 along c, with a root mean square of 0.67.", "The resistivity times λ is 115 × 10⁻¹⁶ Ω m² in the ab plane and 1400 along c, with a harmonic mean of 166. A product of over 999 isn't given as a value, since it is only rough, and the k-mesh's noise can make it far too low.", "The mean plasma frequency is 0.67 eV for the majority spin and 0.05 eV for the minority spin, which add in squares. In these sums the two spins have 0.23 and 0.00 states per eV and atom. With one relaxation time, the current's spin polarisation is 99%, in favour of the majority spin.", "A plasma frequency under 0.2 eV may be mostly the k-mesh's noise.", "In this method it has few carriers, whose number rests on a slight overlap of the bands, so these figures are only rough.", "The remaining notes are on the crystal's structure and ground state.", "The magnetic order is undecided, since the lowest states are too close to rank with confidence.", "The V ions lie on a symmetry axis and, by a rough count from the net moment, may have their d level partly filled, and no run started from a Jahn–Teller distortion that alternates from ion to ion. So r²SCAN could have missed a gap that needs such a distortion, or an order of the orbitals or charges."]}, "run_times": {"this_property": ["r²SCAN single point with band energies, 7 runs (15 atoms, 400 k-points, spin-polarised): from 37 s (bands at 198 k-points) to 5.9 min (bands at 320 k-points) on 16 vCPUs, summing to 13 min.", "BoltzTraP2, band interpolation and Boltzmann transport, 4 runs (15 atoms, 7 bands): from 3 s (32 irreducible k-points) to 4 s (515 irreducible k-points) on 4 vCPUs (AMD EPYC), summing to 13 s.", "Together these used 3.5 vCPU-hours."]}}